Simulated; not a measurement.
{"formula": "CsSmMnSe3", "space_group": "Cmcm", "property": "band gap and magnetic moments under pressure", "method": {"name": "r²SCAN+rVV10, from cells of slightly less and more volume with the shape and atoms relaxed, at 0 K", "program": "our DFT code", "known_error": "In our tests of r²SCAN on nine mostly stiff crystals without moments, the gap's dE/d ln V was on average 1.0 eV from the measured one and its dE/dP 7 meV per GPa, though a soft crystal's error per GPa can be many times that, and those tests say nothing of a magnet's slopes; none of those tests used our PAW files with 4f in the core."}, "notes": ["With 4f held in the core, the band edges are those of the other electrons, and the real crystal may have a 4f level between them.", "The remaining notes are on the crystal's structure and ground state.", "Sm is calculated as trivalent, with its 4f electrons held in the core, so their moment and levels are left out. Its PAW file is pslibrary's, regenerated with an added f projector that was set by agreement with VASP.", "Sm's empty 4f level may really lie below the conduction band, and narrow the gap.", "Without a U, the gap in r²SCAN+rVV10 of a compound with moments on an open d shell can be several times too narrow.", "r²SCAN+rVV10 can choose the wrong magnetic order, or give one to a crystal that really has none."], "structure": {"cell": {"a": 4.231, "b": 15.733, "c": 11.189}, "sites": [["Cs", "4c", 0, 0.2606, 0.25], ["Sm", "4a", 0, 0, 0], ["Mn", "4c", 0, 0.5403, 0.25], ["Se", "4c", 0, 0.947, 0.25], ["Se", "8f", 0, 0.3786, 0.5593]], "relaxed_in": "r²SCAN+rVV10", "starting_structure": "a measured one from the Crystallography Open Database"}, "values": {"gap_slope_with_pressure_meV_per_GPa": -43.2, "gap_slope_with_log_volume_eV": 1.1, "least_direct_gap_slope_with_log_volume_eV": 1.12, "log_moment_slope_with_log_volume": 0.05, "hydrostatic_bulk_modulus_GPa": 25.5}, "ground_state": {"method": "r²SCAN+rVV10", "program": "our DFT code", "energy_above_hull_meV_per_atom": 0, "band_gap_eV": 2.02, "magnetic_order_without_4f_moments": "antiferromagnetic"}, "notes_on_the_results": {"notes": ["With 2% less and more volume (steps of 0.02 in ln V), and the shape and atoms relaxed, in the same magnetic order, the pressure changes by +0.54 and −0.48 GPa, which is a bulk modulus of 25.5 GPa. Each 1% of volume changes a by 0.24%, b by 0.56% and c by 0.20%.", "The r²SCAN+rVV10 gap changes by −22 meV when squeezed and by +22 meV when stretched, so dE/d ln V is 1.10 eV and dE/dP is −43.2 meV per GPa.", "The least direct gap changes by −23 meV when squeezed and by +22 meV when stretched, so its dE/d ln V is 1.12 eV and its dE/dP is −44.1 meV per GPa.", "The integral of the spin density's size, which is 0.81 μB per atom, changes by −0.10% when squeezed and by +0.10% when stretched, so d ln m/d ln V is 0.05."]}, "run_times": {"this_property": ["Our DFT code, r²SCAN+rVV10 relaxation in a fixed cell, 7 runs (24 atoms, 60 k-points, spin-polarised): from 51 s (1 step) to 2.6 min (5 steps) on 16 vCPUs (AMD EPYC), summing to 12 min.", "Our DFT code, r²SCAN+rVV10 single point with band energies, 3 runs (24 atoms, 60 k-points, spin-polarised): from 66 s (bands at 24 k-points) to 90 s (bands at 59 k-points) on 16 vCPUs (AMD EPYC), summing to 3.8 min.", "Together these used 4.1 vCPU-hours."]}}